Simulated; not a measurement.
{"formula": "EuTa2O6", "space_group": "Pnma", "property": "refractive index and optical absorption", "method": {"name": "r²SCAN by independent particles, moved to HSE06's gap, without excitons, local fields, phonons or spin–orbit coupling", "program": "dft", "known_error": "Our tests don't cover a spectrum that fails its checks."}, "notes": ["The remaining notes are on the crystal's structure and ground state.", "r²SCAN can make the volume of a compound of divalent Eu 5% too small.", "r²SCAN puts europium's filled 4f states too high, so the real gap may be much wider than r²SCAN's.", "The ground state's band edges weren't searched for again with spin–orbit coupling, so its gap with that may be too wide. The ground state's two gaps alone don't show whether spin–orbit coupling has inverted the bands.", "r²SCAN can choose the wrong magnetic order, or give one to a crystal that really has none."], "caution": "Some of these results are doubtful; see the notes after them.", "values": {"refractive_index_at_589_nm": null, "onset_of_direct_absorption_at_1_per_μm_eV": null}, "structure": {"cell": {"a": 11.095, "b": 7.63, "c": 5.518}, "sites": [["Eu", "4c", 0.0425, 0.25, 0.0431], ["Ta", "8d", 0.1417, 0.5038, 0.54], ["O", "4c", 0.1458, 0.25, 0.4612], ["O", "4c", 0.3732, 0.25, 0.1428], ["O", "8d", 0.0238, 0.5373, 0.2774], ["O", "8d", 0.2122, 0.0518, 0.8665]], "relaxed_in": "r²SCAN", "starting_structure": "a measured one from the Crystallography Open Database"}, "ground_state": {"method": "r²SCAN", "program": "dft", "energy_above_hull_meV_per_atom": 0, "magnetic_order": "antiferromagnetic"}, "notes_on_the_results": {"notes": ["The unshifted direct gap is under 0.15 eV. The dipoles grow as one over that gap, and a shift doesn't shrink them, so the absorption near the edge can be far too high. So none of the figures in these notes is given as a value.", "Optical spectrum by independent particles, in the DFT code with r²SCAN, without excitons, local fields, phonons or spin–orbit coupling. Every transition is moved up by 0.78 eV, which makes the least direct gap 0.93 eV, as in HSE06. That is also its band gap, to within 0.02 eV.", "The transition across r²SCAN's least direct gap, at Γ, is forbidden or nearly so: its Kane energy 2|p|²/m is under 0.01 eV. No transition at that point up to 3.0 eV higher has a mean Kane energy of 1 eV.", "Averaged over polarisations, absorption reaches 1 per μm (10⁴ cm⁻¹) at 0.93 eV, which is at the band gap of 0.92 eV, and 10 per μm at 1.04 eV. At 589 nm (2.10 eV) it is 16 per μm.", "The polarisations' onsets lie close together: their spread, from where one reaches 1 per μm to where all do, is 0.04 eV.", "Up to 8 eV, the mean ε₂, smoothed by 0.1 eV, has peaks of 15 at 1.2 eV, 0.32 at 4.5 eV and 7.5 at 7.2 eV.", "With the ions held, the mean permittivity is 8.74 in the static limit, for a long-wave index of 2.96 and a birefringence of 0.397. At 589 nm the mean refractive index is 1.76 (1.92 along a, 1.50 along b and 1.84 along c), with a birefringence of 0.421. That photon's energy lies above the direct gap, so the index there is the real part of a complex one, and can change fast with the wavelength. The mean index doesn't rise from 656 nm to 486, where it is 1.86 and 1.66, so it has no Abbe number.", "Sunlight (AM1.5G) offers 52.0 mA/cm² above the band gap of 0.92 eV, of which a film 500 nm thick on a mirror, with no reflection at its front, absorbs 51.5. With only the radiative loss of a perfect absorber with that gap, the film's efficiency would be 30.2%.", "The shift exceeds the gap that it corrects, so the strength of the absorption near the edge is uncertain. In a magnet one shift for all transitions is crude, and those within an ion's own shell, which colour many such crystals, are missing. r²SCAN misplaces the f levels of Eu, so the transitions from or to them are unreliable."]}, "run_times": {"this_property": ["HSE06 single point with band energies, 2 runs (36 atoms, 16 k-points, spin-polarised): 2.0 min (bands at 4 k-points) and 2.2 min (bands at 7 k-points) on 16 vCPUs (AMD EPYC).", "PBEsol+U single point (36 atoms, 8 k-points, spin-polarised): 21 s on 4 vCPUs (Intel Xeon).", "HSE06 single point (36 atoms, 16 k-points, spin-polarised): 88 s on 16 vCPUs (AMD EPYC).", "r²SCAN single point with independent-particle optics (36 atoms, 96 k-points, 48-point k-mesh for the optics, 349 bands, k·p interpolation between the k-points, spin-polarised): 3.6 min on 16 vCPUs (AMD EPYC).", "r²SCAN single point with independent-particle optics (36 atoms, 96 k-points, 1 k-point for the optics, 129 empty bands, spin-polarised): 4.4 min on 16 vCPUs (Intel Xeon).", "Together these used 3.7 vCPU-hours."]}}